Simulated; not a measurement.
{"formula": "Y8GeTe4S3", "space_group": "R-3m", "property": "electric field gradients and quadrupole couplings", "method": {"name": "r²SCAN+rVV10", "program": "dft", "known_error": "In our tests on 74 crystals, 83 quadrupole couplings of various elements lay typically 10% from the measured ones, and within 25% four times in five, though small ones can be far off."}, "notes": ["The gradients are for atoms at rest. Vzz is the tensor's principal value of largest size. A coupling is the size of eQVzz/h, for the isotope's tabulated quadrupole moment Q (Stone, IAEA, INDC(NDS)-0833, 2021). A site's number counts its element's sites in the structure's order.", "Spin–orbit coupling is left out, which can move the gradients at and beside Te. In our tests it moved some heavy elements' by next to nothing, and Bi's in Bi₂Se₃ by over half."], "structure": {"cell": {"a": 8.19, "c": 20.983}, "sites": [["Y", "6c", 0, 0, 0.265], ["Y", "18h", 0.1657, 0.8343, 0.5965], ["Ge", "3a", 0, 0, 0], ["Te", "3b", 0, 0, 0.5], ["Te", "9d", 0.5, 0, 0.5], ["S", "9e", 0.5, 0, 0]], "relaxed_in": "r²SCAN+rVV10", "starting_structure": "a calculated one from the Alexandria database"}, "values": {"sites": {"Y1": {"Vzz_1e21_V_per_m2": null}, "Y2": {"Vzz_1e21_V_per_m2": -4.01, "asymmetry": 0.11}, "Ge": {"Vzz_1e21_V_per_m2": null}, "Te1": {"Vzz_1e21_V_per_m2": 7.83, "asymmetry": 0.0}, "Te2": {"Vzz_1e21_V_per_m2": 7.09, "asymmetry": 0.36}, "S": {"Vzz_1e21_V_per_m2": 0.75, "asymmetry": 0.45, "Vzz_axis": "at 25° to its shortest bond (to Y)", "isotope": "33S", "quadrupole_coupling_size_MHz": 1.25, "highest_NQR_line_MHz": 0.647}}}, "ground_state": {"method": "r²SCAN+rVV10", "program": "dft", "energy_above_hull_meV_per_atom": 24, "magnetic_order": "none"}, "notes_on_the_results": {"notes": ["In 10²¹ V/m², Vzz comes out as −0.11 (asymmetry 0.00) at Y1 and +0.16 (asymmetry 0.00) at Ge. That isn't given as a value, since it changes much with the k-points.", "By Löwdin's projections, S's p orbital along the axis of Vzz holds 1.55 electrons, and the two across it 1.57 each on average. These counts move charge from anions to cations, so they compare only between sites with like neighbours, and to about 0.03 electron. In our tests an imbalance of under 0.2 electron followed the gradient poorly.", "At Y2, Te1 and Te2, a coarser mesh of k-points may change the gradient by up to a quarter, or by 0.04 × 10²¹ V/m² where it is small."]}, "run_times": {"this_property": ["r²SCAN+rVV10 single point with electric field gradients, 2 runs (16 atoms): 18 s (6×6×6 k-mesh) and 21 s (8×8×8 k-mesh) on 16 vCPUs (Intel Xeon).", "r²SCAN+rVV10 single point (16 atoms, 8×8×8 k-mesh): 49 s on 16 vCPUs (Intel Xeon).", "Together these used 23 vCPU-minutes."]}}